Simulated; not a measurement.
{"formula": "Mg2CdZnSe4", "space_group": "I-42m", "property": "effective masses", "method": {"name": "r²SCAN+rVV10 without spin–orbit coupling or phonons, as the bare bands' conductivity masses, averaged over each edge's carriers at 300 K", "program": "The DFT code and BoltzTraP2 26.3.1", "known_error": "In our tests against HSE06 with spin–orbit coupling, r²SCAN's mean masses were 8% off for the electrons of 12 semiconductors and 13% off for the holes of nine, which were mostly too light."}, "notes": ["A carrier's mass is the harmonic mean over directions.", "The distance to the next band is the least at one k-point, among the states within 0.1 eV of the edge.", "Spin–orbit coupling splits a degenerate valence top, and can make the holes' density-of-states mass lighter.", "The remaining notes are on the crystal's structure and ground state.", "The gap in r²SCAN+rVV10 is typically 20 to 30% too narrow, by our tests."], "structure": {"cell": {"a": 5.917, "c": 11.71}, "sites": [["Mg", "4d", 0, 0.5, 0.25], ["Cd", "2a", 0, 0, 0], ["Zn", "2b", 0, 0, 0.5], ["Se", "8i", 0.2359, 0.2359, 0.3755]], "relaxed_in": "r²SCAN+rVV10", "starting_structure": "a calculated one from the Alexandria database"}, "values": {"electron_mass_mₑ": 0.18, "electron_masses_by_direction_mₑ": {"in the ab plane": 0.17, "along c": 0.19}, "electron_density_of_states_mass_mₑ": 0.17, "effective_density_of_conduction_states_at_300_K_per_cm3": 1.8e+18, "conduction_bottom_at": "Γ", "distance_to_the_next_conduction_band_eV": 1.27, "hole_mass_mₑ": 0.97, "hole_masses_by_direction_mₑ": {"in the ab plane": 0.95, "along c": 1.0}, "hole_density_of_states_mass_mₑ": 2.5, "effective_density_of_valence_states_at_300_K_per_cm3": 1e+20, "valence_top_at": "Γ", "distance_to_the_next_valence_band_eV": 0.0}, "ground_state": {"method": "r²SCAN+rVV10", "program": "dft", "energy_above_hull_meV_per_atom": 20, "magnetic_order": "none"}, "notes_on_the_results": {"notes": ["Two bands meet at the valence top."]}, "run_times": {"this_property": ["r²SCAN+rVV10 single point with band energies, 2 runs (8 atoms, 75 k-points): 11 s (bands at 1 k-point) and 18 s (bands at 30 k-points) on 4 vCPUs (AMD EPYC).", "r²SCAN+rVV10 single point with band energies, 5 runs (8 atoms, 75 k-points): from 16 s to 40 s (both of those: bands at 320 k-points) on 16 vCPUs, summing to 2.5 min.", "BoltzTraP2, band interpolation and Boltzmann transport (8 atoms, 4 bands, 668 irreducible k-points): 17 s on 4 vCPUs (AMD EPYC).", "Together these used 44 vCPU-minutes."]}}